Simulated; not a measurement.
{"formula": "AgSO4", "space_group": "P-1", "property": "band gap and magnetic moments under pressure", "method": {"name": "r²SCAN, from cells of slightly less and more volume with the shape and atoms relaxed, at 0 K", "program": "dft", "known_error": "In our tests of r²SCAN on nine mostly stiff crystals without moments, the gap's dE/d ln V was on average 1.0 eV from the measured one and its dE/dP 7 meV per GPa, though a soft crystal's error per GPa can be many times that, and those tests say nothing of a magnet's slopes."}, "notes": ["The remaining notes are on the crystal's structure and ground state.", "r²SCAN can choose the wrong magnetic order, or give one to a crystal that really has none."], "caution": "Some of these results are doubtful; see the notes after them.", "structure": {"cell": {"a": 4.683, "b": 4.774, "c": 8.202, "alpha": 74.15, "beta": 84.31, "gamma": 68.44}, "sites": [["Ag", "1a", 0, 0, 0], ["Ag", "1f", 0.5, 0, 0.5], ["S", "2i", 0.0832, 0.6058, 0.7408], ["O", "2i", 0.0935, 0.2827, 0.7611], ["O", "2i", 0.2262, 0.6156, 0.8916], ["O", "2i", 0.2376, 0.1692, 0.2704], ["O", "2i", 0.2556, 0.6756, 0.5839]], "relaxed_in": "r²SCAN", "starting_structure": "a calculated one from the Materials Project"}, "values": {"gap_slope_with_pressure_meV_per_GPa": 14.5, "gap_slope_with_log_volume_eV": -0.37, "least_direct_gap_slope_with_log_volume_eV": -0.46, "log_moment_slope_with_log_volume": -0.1, "hydrostatic_bulk_modulus_GPa": 25.2}, "ground_state": {"method": "r²SCAN", "program": "dft", "energy_above_hull_meV_per_atom": 0, "band_gap_eV": 0.63, "magnetic_order": "antiferromagnetic"}, "notes_on_the_results": {"notes": ["With 2% less and more volume (steps of 0.02 in ln V), and the shape and atoms relaxed, in the same magnetic order, the pressure changes by +0.53 and −0.48 GPa, which is a bulk modulus of 25.2 GPa. Each 1% of volume changes a by 0.45%, b by 0.33% and c by 0.07%, and the angles too.", "The r²SCAN gap changes by +7 meV when squeezed and by −8 meV when stretched, so dE/d ln V is −0.37 eV and dE/dP is 14.5 meV per GPa.", "The least direct gap changes by +8 meV when squeezed and by −11 meV when stretched, so its dE/d ln V is −0.46 eV and its dE/dP is 18.4 meV per GPa.", "The integral of the spin density's size, which is 0.14 μB per atom, changes by +0.20% when squeezed and by −0.20% when stretched, so d ln m/d ln V is −0.10.", "A slope of under 1 eV in the volume is within the method's error, so even its sign is unsure.", "The remaining notes are on the crystal's structure and ground state.", "Without a U, the gap in r²SCAN of a compound with moments on an open d shell can be several times too narrow."]}, "run_times": {"this_property": ["r²SCAN relaxation in a fixed cell, 11 runs (24 atoms, 128 k-points, spin-polarised): from 28 s (1 step) to 69 s (5 steps) on 16 vCPUs (AMD EPYC), summing to 9.2 min.", "r²SCAN single point with band energies, 3 runs (24 atoms, 128 k-points, bands at 67 k-points, spin-polarised): 30 to 41 s each on 16 vCPUs (AMD EPYC), summing to 1.8 min.", "Together these used 2.9 vCPU-hours."]}}